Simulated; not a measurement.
{"formula": "CuCoF5", "space_group": "C2/c", "property": "relaxed structure and formation energy", "method": {"name": "r²SCAN+U (U = 3 eV on Cu and 2.3 eV on Co)", "program": "dft", "known_error": "On oxides, oxysalts and halides of mono- and divalent Cu in our tests, each left out of the fit of its elements' energies, it missed measured formation enthalpies by 0.02 eV per atom on average. Its competing phases and elements may have used any of our builds. Put on one zero, their energies agreed within 0.13 meV per atom in nine of ten, but about one magnetic run in fifty ended in another state."}, "notes": ["A learned potential took the relaxation's first steps, and DFT finished it. No distortion of lower symmetry was looked for, except any that an order of spins or orbitals brings, so the crystal may be unstable against one.", "The hull is built from a list of measured and predicted phases of these elements, in the same method. Most of those were relaxed by a learned potential and then loosely by DFT, which in a few left the potential's cell as it was.", "The energies of the metals with a U, and of O₂, F₂ and Cl₂, each have a shift that is fitted to measured formation enthalpies.", "In our tests on fluorides of Cr and Co, the method favoured the metal's higher valence by about 0.2 eV per metal atom, which bears on the energy above the hull.", "A label such as F1 counts that element's sites, in the structure's order.", "The formation energy is relative to Cu's fitted energy, Co's fitted energy and F₂'s fitted energy.", "Our list of phases has no other structure of this formula, so none was compared.", "In our tests on five chlorides and bromides, the gap in r²SCAN with a U was up to 1.5 eV too narrow. We have tested no fluoride, whose gap may be several eV too narrow.", "r²SCAN+U can choose the wrong magnetic order, or give one to a crystal that really has none.", "Where Cu is beyond divalent, the gap and the moments can be false: r²SCAN with a U gave both to LaCuO₃, whose films are paramagnetic metals (Wang et al., arXiv:2504.07369, 2025)."], "caution": "Some of these results are doubtful; see the notes after them.", "structure": {"cell": {"a": 6.932, "b": 7.353, "c": 7.446, "beta": 113.34}, "sites": [["Cu", "4a", 0, 0, 0], ["Co", "4b", 0, 0.5, 0], ["F", "4e", 0, 0.4455, 0.25], ["F", "8f", 0.0261, 0.2525, 0.9658], ["F", "8f", 0.1962, 0.0324, 0.3829]], "relaxed_in": "r²SCAN+U (U = 3 eV on Cu and 2.3 eV on Co)", "before_relaxation": {"source": "a guess, made by putting other elements into another crystal's structure, and relaxing or resizing it with learned potentials", "space_group": "C2/c", "cell": {"a": 6.694, "b": 7.264, "c": 7.219, "beta": 112.59}, "sites": [["Cu", "4a", 0, 0, 0], ["Co", "4b", 0, 0.5, 0], ["F", "4e", 0, 0.4352, 0.25], ["F", "8f", 0.0372, 0.2494, 0.9593], ["F", "8f", 0.2003, 0.0399, 0.3859]]}}, "values": {"formation_energy_eV_per_atom": -2.0, "energy_above_hull_meV_per_atom": 22, "band_gap_eV": 2.32, "gap_is_direct": false, "least_direct_gap_eV": 2.38, "density_g_per_cm3": 4.15, "volume_Å3_per_atom": 12.45, "magnetic_order": "antiferromagnetic", "kind_of_order_is_decided_in_this_method": true, "net_moment_μB_per_formula_unit": 0.0, "dimensions_of_bonding": 3, "is_polar": false, "nearest_neighbours_Å": {"Co–F": 1.86, "Cu–F": 1.89}, "neighbours": {"Cu": "6 F (2 at 1.89, 2 at 1.90 and 2 at 2.64 Å) [CuF₄ square, angles 86 to 94°]", "Co": "6 F (2 at 1.86, 2 at 1.90 and 2 at 1.95 Å) [CoF₆ octahedron]", "F1": "2 Co at 1.90 Å (156° apart)", "F2": "1 Co at 1.86 Å and 1 Cu at 1.89 Å (Co–F–Cu 157°)", "F3": "2 Cu at 1.90 and 2.64 Å and 1 Co at 1.95 Å"}, "shortest_distances_of_other_pairs_Å": {"Cu–Co": 3.47, "Cu–Cu": 3.72, "Co–Co": 3.72}, "lowest_mixture_of_other_formulas": [{"formula": "CoF3", "space_group": "C2/c", "share_of_atoms": 0.571, "formation_energy_eV_per_atom": -2.131}, {"formula": "CuF2", "space_group": "P2_1/c", "share_of_atoms": 0.429, "formation_energy_eV_per_atom": -1.878, "structure_is_from": "the Materials Project"}], "energy_above_that_mixture_meV_per_atom": 22}, "notes_on_the_results": {"notes": ["Through its 6 F, Cu shares edges with 2 Cu, and corners with 6 Co. Through its 6 F, Co shares corners with 6 Cu and 2 Co (Co–F–Co 156°).", "Occupations of the d shells' natural orbitals, out of 1 for each spin, with U = 2.3 eV on Co and 3 eV on Cu: Cu, majority 0.99 × 4, 0.98 and minority 1.00 × 2, 0.99, 0.98, 0.22; Co, majority 1.00 × 2, 0.99 × 3 and minority 1.00, 0.30, 0.20, 0.12, 0.11.", "The electrons with a U may settle in several states, and this is the lowest that a search found in this cell.", "The band gap is indirect, from a point near k = (0, 0.41, 0) to the zone-boundary point k = (0.5, 0.5, −0.5). The least direct gap lies at a point near k = (0, 0.35, 0). Here k is in the reciprocal axes of the conventional cell."]}, "run_times": {"relaxation_and_ground_state": ["The learned potential PET-OMat, first guess at the structure, which DFT may not use (14 atoms): 12 s on 4 vCPUs (AMD EPYC).", "r²SCAN+U single point, 14 runs (14 atoms): from 8 s (75 k-points, light settings) to 23 s (64 k-points, spin-polarised, light settings) on 4 vCPUs (AMD EPYC), summing to 4.1 min.", "r²SCAN+U single point, 18 runs (spin-polarised): from 9 s (28 atoms, 36 k-points, light settings) to 41 s (56 atoms, 16 k-points, light settings) on 16 vCPUs (AMD EPYC), summing to 5.5 min.", "r²SCAN+U search for the lowest filling of the orbitals, 2 runs (14 atoms, 18 k-points, spin-polarised, light settings): 18 s to 2.8 min each on 4 vCPUs (AMD EPYC).", "r²SCAN+U relaxation, 2 runs (14 atoms, spin-polarised, 7 steps): 17 s (63 k-points) and 24 s (75 k-points) on 16 vCPUs (AMD EPYC).", "r²SCAN+U single point with band energies, 3 runs (14 atoms, 243 k-points, spin-polarised): from 22 s (bands at 68 k-points) to 41 s (bands at 214 k-points) on 16 vCPUs (AMD EPYC), summing to 88 s.", "Together these used 2.5 vCPU-hours."]}}